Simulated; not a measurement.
{"formula": "C13H12N2O", "space_group": "P-1", "property": "orbital make-up of the electronic states", "method": {"name": "r²SCAN+rVV10, with Löwdin's projections of the states", "program": "our DFT code", "known_error": "In our tests on 61 crystals, our DFT code and VASP agreed within 0.05 eV on a centre and 1 point on a share nine times in ten, but another choice of orbitals often changes a share by 10 to 60% of itself, and typically moves a centre by 0.1 eV, or by 0.3 for an early metal's d and 0.7 for a metal's p."}, "notes": ["Our DFT code projects the states on free atoms' orbitals, made orthogonal by Löwdin's method, and our own script averages over energy, so counts and shares are approximate.", "A shell's centre is the mean energy of the middle 80% of its filled states, over all its element's atoms, and its marks are the means around their 10% and 90% points. Its count includes its share of the bonds, so a formally empty shell has one too.", "Energies are from the valence-band top, and states are counted down to −12 eV. A shell may have gaps between its marks, so its centre is a mean and needn't be a level. Weight in a distant band can pull a mark far out, and the centre too.", "The shares of the highest filled and the lowest empty state are means over any states that are degenerate with them. Those within 0.3 eV can differ, since a flatter band nearby can outweigh that state.", "The rest of the states lies in shells that aren't named, such as most elements' outer s, or in no orbital, as between the atoms.", "The remaining notes are on the crystal's structure and ground state.", "In a crystal of molecules, the gap in r²SCAN+rVV10 was typically 35 to 45% narrower than by G₀W₀ in our tests."], "caution": "Some of these results are doubtful; see the notes after them.", "values": {"filled_shells": {"C 2p": {"electrons_per_atom": 2.8, "centre_eV": -4.65, "lower_mark_eV": -9.3, "upper_mark_eV": -0.9}, "H 1s": {"electrons_per_atom": 0.7, "centre_eV": -5.56, "lower_mark_eV": -9.7, "upper_mark_eV": -2.9}, "O 2p": {"electrons_per_atom": 4.6, "centre_eV": -2.87, "lower_mark_eV": -6.4, "upper_mark_eV": -0.4}, "N 2p": {"electrons_per_atom": 3.7, "centre_eV": -4.51, "lower_mark_eV": -10.0, "upper_mark_eV": -0.5}}, "shares_within_0.3_eV_of_the_valence_band_top_percent": {"C 2p": 61, "N 2p": 28, "O 2p": 9, "H 1s": 1, "the rest": 1}, "shares_within_0.3_eV_of_the_conduction_band_bottom_percent": {"C 2p": 75, "O 2p": 10, "N 2p": 8, "H 1s": 2, "the rest": 5}, "shares_of_the_highest_filled_state_percent": {"C 2p": 65, "N 2p": 26, "O 2p": 8, "the rest": 1}, "shares_of_the_lowest_empty_state_percent": {"C 2p": 78, "O 2p": 12, "N 2p": 3, "H 1s": 3, "the rest": 5}}, "structure": {"cell": {"a": 5.826, "b": 7.543, "c": 12.076, "alpha": 97.41, "beta": 93.25, "gamma": 109.04}, "sites": [["C", "2i", 0.0443, 0.0153, 0.2054], ["C", "2i", 0.1399, 0.8734, 0.1721], ["C", "2i", 0.1673, 0.2692, 0.9708], ["C", "2i", 0.1736, 0.9925, 0.852], ["C", "2i", 0.1754, 0.6136, 0.4053], ["C", "2i", 0.1811, 0.5255, 0.2977], ["C", "2i", 0.2841, 0.1371, 0.9408], ["C", "2i", 0.3792, 0.8072, 0.5917], ["C", "2i", 0.3796, 0.353, 0.6747], ["C", "2i", 0.3892, 0.7182, 0.4747], ["C", "2i", 0.3876, 0.2644, 0.568], ["C", "2i", 0.4052, 0.5402, 0.2573], ["C", "2i", 0.4227, 0.4284, 0.1493], ["H", "2i", 0.001, 0.5998, 0.4368], ["H", "2i", 0.0112, 0.4449, 0.2459], ["H", "2i", 0.1382, 0.1282, 0.2741], ["H", "2i", 0.1481, 0.5009, 0.074], ["H", "2i", 0.2079, 0.8348, 0.6003], ["H", "2i", 0.2071, 0.3401, 0.7078], ["H", "2i", 0.2187, 0.1794, 0.5165], ["H", "2i", 0.2573, 0.8856, 0.8293], ["H", "2i", 0.3074, 0.8711, 0.2152], ["H", "2i", 0.3933, 0.7142, 0.6525], ["H", "2i", 0.4538, 0.1493, 0.9873], ["H", "2i", 0.4712, 0.0585, 0.3843], ["O", "2i", 0.4172, 0.6444, 0.8588], ["N", "2i", 0.0371, 0.7325, 0.0868], ["N", "2i", 0.2444, 0.4083, 0.0653]], "relaxed_in": "r²SCAN+rVV10", "starting_structure": "a measured one from the Crystallography Open Database"}, "ground_state": {"method": "r²SCAN+rVV10", "program": "our DFT code", "energy_above_hull_meV_per_atom": 161, "magnetic_order": "none"}, "notes_on_the_results": {"notes": ["What a shell has below the lowest energy that is counted, as in the 2s bands of N, O and F, is left out, so its count can be short. That limit may run through a band here, so the marks and centres of N 2p may depend on it.", "The remaining notes are on the crystal's structure and ground state.", "Its volume ends 6% smaller than in the measured structure from which it began. The calculation leaves out thermal and zero-point expansion."]}, "run_times": {"this_property": ["Our DFT code, r²SCAN+rVV10 single point with density of states (56 atoms, 60 k-points, 400-point k-mesh for the density of states): 2.0 min on 16 vCPUs (AMD EPYC)."]}}